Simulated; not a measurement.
{"material": "amorphous Hf₆₁Ba₃₉ oxynitride with 44% N", "nominal_atomic_percent": {"Ba": 16.81, "Hf": 26.3, "N": 25.03, "O": 31.86}, "how_its_cells_were_made": "The learned potential PET-MAD-S 1.6 cooled 6 melts of about 100 atoms (starting temperature 4500 K) at 99 K/ps, with its pressure corrected to DFT's, to 45% of their starting temperature, and then to 300 K in a few ps. VASP, in r²SCAN+rVV10 without spin, then relaxed each glass's atoms and volume at 0 K. Springs kept the hot anions from pairing. So fast a quench leaves more disorder than a real glass has, and the composition may really crystallise or unmix.", "cell": "Number 3 of 6. One cell's values scatter about the glass's.", "atoms_in_the_cell": {"Ba": 18, "Hf": 27, "N": 26, "O": 33}, "structure": {"method": "A learned potential's quench, last relaxed in r²SCAN+rVV10 by our DFT code.", "cubic_cell_side_angstrom": 12.211, "positions_angstrom": {"Ba": [[9.9, 9.08, 8.5], [6.92, 11.63, 1.38], [8.86, 3.84, 11.32], [9.28, 11.43, 4.74], [1.1, 11.25, 9.03], [6.57, 1.61, 5.38], [6.33, 5.07, 4.1], [10.46, 7.23, 5.35], [9.31, 5.91, 2.38], [4.52, 4.42, 9.64], [7.71, 4.47, 7.92], [12.2, 4.71, 10.39], [6.48, 1.15, 9.7], [2.84, 7.55, 10.31], [3.14, 1.04, 2.55], [3.23, 1.84, 7.49], [9.53, 12.02, 11.0], [0.88, 10.4, 4.92]], "Hf": [[0.75, 6.77, 1.38], [0.56, 1.88, 4.93], [1.85, 9.83, 1.48], [7.28, 8.63, 3.17], [3.79, 6.11, 6.37], [11.92, 0.63, 1.38], [2.43, 1.86, 11.18], [1.05, 7.95, 7.5], [3.51, 4.63, 0.99], [6.04, 2.86, 0.87], [9.83, 1.05, 7.73], [7.08, 10.76, 7.42], [9.02, 2.35, 2.09], [4.13, 9.48, 7.54], [6.98, 7.63, 6.65], [4.94, 10.43, 4.72], [0.75, 4.97, 6.84], [6.14, 9.48, 10.17], [1.61, 5.57, 3.98], [11.97, 3.58, 2.35], [8.99, 8.11, 12.04], [10.02, 3.39, 5.35], [3.72, 10.83, 11.4], [5.52, 7.42, 0.25], [3.93, 7.86, 3.39], [12.2, 8.77, 11.31], [10.79, 9.9, 2.0]], "N": [[10.26, 9.45, 11.2], [10.98, 1.59, 6.03], [3.81, 2.82, 0.08], [6.06, 8.85, 8.15], [7.14, 7.99, 11.22], [12.1, 8.61, 1.2], [5.13, 11.18, 6.6], [8.79, 8.8, 1.77], [5.76, 5.94, 6.7], [1.53, 4.72, 1.71], [1.17, 6.61, 5.74], [10.86, 2.56, 0.94], [4.25, 5.94, 11.87], [8.1, 3.55, 5.71], [1.69, 9.94, 11.58], [2.35, 7.71, 2.13], [8.13, 0.26, 7.02], [10.17, 3.69, 3.36], [0.65, 6.14, 8.45], [5.69, 7.65, 2.35], [1.02, 3.84, 4.83], [0.42, 1.73, 2.93], [3.63, 6.03, 4.28], [6.67, 10.46, 3.79], [0.47, 11.09, 2.24], [4.59, 8.93, 11.68]], "O": [[8.55, 6.92, 7.49], [10.77, 9.54, 3.9], [6.42, 3.4, 11.09], [8.14, 9.52, 6.37], [5.74, 11.31, 11.2], [11.7, 8.86, 6.68], [9.23, 2.23, 9.22], [7.64, 10.74, 9.39], [4.81, 8.56, 5.37], [0.41, 8.83, 9.3], [2.14, 9.84, 7.1], [2.08, 0.75, 5.33], [5.46, 2.56, 7.96], [3.92, 10.03, 9.4], [3.39, 11.23, 1.11], [7.76, 7.32, 4.58], [0.66, 6.81, 11.55], [10.93, 4.75, 6.5], [5.04, 4.18, 2.11], [1.96, 3.06, 9.74], [7.89, 1.64, 0.42], [9.73, 6.27, 12.12], [3.29, 9.94, 3.59], [3.25, 7.57, 7.68], [3.27, 0.39, 10.21], [0.9, 0.94, 12.02], [2.87, 4.51, 7.12], [10.77, 11.84, 8.7], [7.73, 3.89, 1.72], [5.57, 1.37, 2.08], [8.37, 1.13, 3.44], [11.91, 6.06, 3.01], [10.13, 11.81, 1.4]]}}, "density": {"method": "The volume that VASP's r²SCAN+rVV10 gave after the learned potential's quench.", "known_error": "It was 4% from the measured density (root mean square) in 45 oxide glasses and dense films.", "g_per_cm3": 7.46}, "thermal_conductivity": {"method": "Calculated by the harmonic theory of Allen and Feldman, in r²SCAN+rVV10 without spin, by our plane-wave PAW DFT code. That relaxed the cell's atoms again at its volume, to 0.003 eV/Å, and found its force constants by perturbation theory, at 500 eV and Γ. They were interpolated to 4×4×4 wavevectors, with the long-ranged forces of the Born charges. A mode's diffusivity sums its couplings to the others by the heat flux, and we gave that sum's delta function a Gaussian's standard deviation of 0.78 meV, which is four spacings of the lower half of the modes. The modes have Bose–Einstein statistics, and the structure is frozen at every temperature. Anharmonicity, the long free paths of sound waves, any electrons' heat and a film's interfaces are left out.", "known_error": "It usually reads low, and it failed its check on films. For about 55 bulk oxide glasses at room temperature, it gave a median 0.8 of the measured value, and 0.65 to 1.1 for eight in ten. About a quarter of those were measured as diffusivities, which we multiplied by our own heat capacities. For 19 oxide and nitride films the median was 0.8 too, but that range was 0.5 to 1.6, and it predicted the changes between one laboratory's films no better than assuming none. In–Zn and In–Ga–Zn oxides read 0.45 to 0.75, and no oxide of Hf or Zr could be checked. Other temperatures are nearly unchecked, and the cold values can be much lower still, as Si₃N₄'s was at 100 K.", "at_300_k_w_per_m_k": 0.521, "along_x_y_and_z_at_300_k_w_per_m_k": [0.56, 0.481, 0.523], "by_temperature_w_per_m_k": {"100 K": 0.325, "150 K": 0.401, "200 K": 0.455, "250 K": 0.494, "300 K": 0.521, "400 K": 0.556, "500 K": 0.575, "600 K": 0.586}}, "dielectric_response": {"method": "Perturbation theory in r²SCAN+rVV10 by our DFT code, on a shifted 2×2×2 mesh, with the ions' part from the harmonic modes at Γ. One soft mode can dominate that part in a cell.", "known_error": "These weren't themselves checked against measurements. In 356 oxide cells both constants were a median 2% above those of a method in VASP, whose static constant erred by about 25% against measured oxides. That one was 1.6 to 1.8 times too high for five of nine films with much La or Zr, and only 0.4 to 0.6 of the four highest measured constants, those of Nb₂O₅, SrTa₂O₆, LaLuO₃ and a bismuth borate.", "electronic_dielectric_constant": 4.72, "static_dielectric_constant": 17.5, "mean_born_charges_e": {"Ba": 2.78, "Hf": 4.03, "N": -3.0, "O": -2.45}}, "run_times": ["r²SCAN+rVV10 relaxation, perturbation theory with a field and Allen–Feldman sums in our DFT code (104 atoms): 1,251 s on 16 vCPUs (AMD EPYC)."]}